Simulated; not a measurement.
{"material": "amorphous SiO₂/largely crystalline HfO₂ with an oxide layer of 75% Ce and 25% V", "family": "dipole layers between amorphous silica and largely crystalline hafnia", "design": {"dopant": "V", "codopant": "Ce", "share": 75}, "added_cations_1e14_per_cm2": {"Ce": 5.44, "V": 1.81}, "method": "Learned potentials made this structure. NEP89 quenched the two films, and PET-MAD relaxed them, and then, with every mass set to 25 u, melted the middle of the stack at 5000 K, held it at 3200 K for 4.5 ps, cooled it to 1400 K in 9 ps and then to 100 K, and relaxed it. r²SCAN at 500 eV (PAW, Γ point, dipole correction) then relaxed it for up to 12 steps, towards 0.12 eV/Å. Atoms tagged 0 stayed where the potentials put them, and those tagged 2 moved as one body. The undoped stacks' and crystalline oxides' values were calculated beforehand in the DFT code, with the same PAW files. A threshold shift is the vacuum step of a blank, which is the same stack with a layer of HfO₂, less this stack's.", "check_against_measurements": "This method missed its check: for six elements, differences between mean shifts were 0.32 V off, where 0.25 was allowed and predicting no change gives 0.44. That supports a large change's direction, and not its size. The other quantities are unchecked. No measured shift was compared for Ce. No measured shift was compared for V.", "limits": "There is no silicon channel, gate metal or fixed charge, and the layer was put at the interface by hand. The potentials have no explicit long-range electrostatics. PET-MAD's energies favour large dipoles more than r²SCAN's do, so it probably exaggerates differences between layers. The slab's free faces can set its gap. The melt's height is fixed by an assumed volume for each oxide, which the added thickness mostly repeats.", "note": "This is one small glass. Its step scatters from glass to glass by 0.6 to 1.2 V, depending on the layer, so only the mean of many is a prediction. A state's shares are as the DFT code divides it among the atoms, and another division would give other shares.", "zero_of_the_shifts": "The blank only adds HfO₂ to HfO₂, which should shift nothing, yet its vacuum step lies 0.26 ± 0.05 V from that of the stack with no layer, for an unknown cause. So the zero of these shifts is unsure by about that much, and those from the blank were mostly more negative than the measured ones.", "threshold_shift_of_all_cells_V": {"mean": -0.461, "standard_error": 0.061, "cells": 122, "mean_from_the_stack_with_no_layer": -0.198}, "r2SCAN": {"vacuum_step_hafnia_less_silica_eV": -1.252, "slab_gap_eV": 1.476, "highest_filled_state_shares": {"O": 0.94, "Si": 0.0, "Hf": 0.04, "V": 0.0, "Ce": 0.02}, "lowest_empty_state_shares": {"O": 0.04, "Si": 0.0, "Hf": 0.0, "V": 0.0, "Ce": 0.96}, "threshold_shift_V": -0.292, "largest_force_left_eV_per_angstrom": 0.089, "dopants": {"Ce": {"effective_coordination_number": 5.13, "oxygen_bond_angstrom": 2.231, "share_of_its_oxygens_on_Si": 0.31, "share_of_its_oxygens_on_Hf": 0.62}, "V": {"effective_coordination_number": 3.9, "oxygen_bond_angstrom": 1.708, "share_of_its_oxygens_on_Si": 0.25, "share_of_its_oxygens_on_Hf": 0.5}}, "Si_O_Si_bridges": 41, "oxygens_on_one_Si": 14, "O_O_bonds": 0}, "structure_from_the_learned_potentials": {"cell_angstrom": [10.5, 10.5, 30.0], "elements": "O Si Si Si O O O Si O O O O O O O Si O O Si Si O O Si O O Si O O Si O Si O Si O Si O O O Si O O O O O Si Si O O O Si O O O O Si O O Si O O O O O Si O Si O Si Si Si O O O O O Hf O Hf O O Hf Hf Hf Hf Hf O O O Hf O O O O Hf O Hf O O O O O O O O O O O O O Hf O Hf Hf O Hf Hf O O O O Hf Hf O O O Hf O O Hf O Hf Hf Hf O O O Hf O O O O Hf O O V O O Ce O O V O Ce O O Ce Ce O O Ce O O O O O O O Ce O", "tags": "1110101001101010110001001000111010000111111011110110101010000101001110101111211111112121212222212212122212221221222111112111222111222211221221211111111111111111111111111", "positions_angstrom": [[1.751, 7.136, 14.544], [5.818, 9.685, 10.29], [2.664, 6.294, 13.466], [6.634, 8.382, 7.61], [5.709, 1.801, 13.091], [3.826, 2.789, 8.925], [6.702, 0.268, 11.108], [9.465, 2.589, 8.377], [0.504, 2.255, 7.914], [8.28, 6.752, 13.657], [1.463, 7.045, 10.44], [0.215, 10.23, 7.871], [5.494, 8.389, 11.225], [9.564, 5.928, 6.19], [4.39, 10.456, 9.962], [0.152, 10.073, 6.236], [0.386, 2.535, 12.101], [6.491, 2.844, 10.727], [8.408, 1.641, 5.941], [4.251, 2.934, 7.385], [5.741, 6.997, 7.611], [0.922, 4.568, 15.596], [5.97, 5.375, 7.532], [7.142, 5.053, 6.469], [7.244, 5.36, 11.396], [5.689, 0.572, 6.203], [8.088, 7.968, 7.066], [10.138, 7.206, 8.5], [9.625, 1.783, 11.453], [1.663, 5.35, 12.556], [6.254, 4.422, 10.521], [8.391, 1.663, 7.575], [3.518, 3.523, 10.327], [6.766, 9.087, 9.052], [2.854, 0.858, 6.248], [1.548, 0.157, 5.576], [4.211, 0.313, 5.533], [1.682, 0.736, 10.045], [10.336, 7.077, 10.073], [5.754, 6.492, 13.13], [4.641, 4.582, 10.859], [8.45, 9.351, 13.161], [2.138, 4.361, 10.189], [4.683, 4.481, 7.086], [7.515, 5.714, 17.161], [5.016, 7.852, 12.672], [3.118, 10.412, 12.238], [9.36, 2.334, 9.949], [3.076, 2.492, 6.323], [6.769, 1.717, 11.866], [10.185, 5.512, 10.639], [6.43, 4.784, 8.968], [9.451, 8.15, 10.878], [9.149, 4.119, 7.981], [7.214, 5.77, 12.988], [2.651, 0.53, 7.858], [3.451, 7.381, 12.591], [9.586, 7.378, 6.967], [9.504, 0.503, 5.542], [8.792, 3.213, 5.542], [6.974, 1.133, 5.352], [3.403, 2.234, 11.295], [6.045, 9.573, 6.697], [3.146, 0.657, 10.814], [5.433, 1.809, 7.239], [8.686, 4.574, 6.487], [9.855, 0.184, 11.313], [9.562, 9.291, 12.032], [1.295, 5.484, 10.963], [1.196, 0.878, 8.492], [8.289, 1.977, 12.346], [10.424, 8.464, 6.07], [5.152, 10.19, 20.319], [0.744, 4.382, 18.218], [1.992, 1.916, 20.911], [0.324, 5.67, 19.746], [10.195, 1.114, 22.833], [3.291, 3.39, 20.536], [5.035, 7.47, 21.067], [8.007, 2.496, 20.956], [5.09, 4.573, 18.234], [6.525, 1.376, 20.061], [9.646, 9.44, 20.631], [6.574, 8.649, 20.454], [6.695, 4.893, 24.221], [1.355, 7.211, 20.962], [4.946, 8.845, 24.586], [2.632, 8.31, 16.832], [4.946, 7.477, 23.116], [8.742, 4.701, 16.998], [3.191, 3.642, 22.636], [6.695, 6.361, 22.827], [10.198, 3.642, 22.639], [10.194, 4.891, 24.224], [3.193, 1.113, 22.83], [8.219, 8.372, 14.942], [4.942, 3.596, 24.586], [1.448, 8.842, 24.587], [4.853, 4.883, 20.354], [10.194, 6.361, 22.831], [4.896, 2.14, 21.066], [1.447, 3.595, 24.598], [1.444, 0.784, 24.648], [8.445, 0.788, 24.647], [1.068, 10.003, 20.334], [8.441, 6.04, 24.645], [6.702, 3.64, 22.638], [4.946, 0.786, 24.64], [1.29, 1.964, 16.819], [4.946, 2.227, 23.115], [6.702, 8.89, 22.632], [10.153, 3.306, 16.803], [1.444, 7.476, 23.113], [1.444, 6.038, 24.645], [8.446, 7.478, 23.113], [3.313, 6.722, 20.294], [0.829, 6.942, 18.236], [3.831, 4.002, 16.61], [7.875, 10.348, 20.463], [8.435, 7.819, 20.97], [10.195, 10.138, 24.219], [2.973, 0.052, 20.574], [8.769, 1.725, 17.19], [9.038, 5.081, 20.321], [3.197, 6.362, 22.831], [6.697, 10.142, 24.217], [10.197, 8.891, 22.631], [6.334, 2.177, 15.873], [7.239, 4.37, 20.519], [4.233, 0.325, 16.255], [1.444, 2.229, 23.122], [8.447, 2.231, 23.12], [3.194, 10.138, 24.217], [8.45, 3.596, 24.597], [10.171, 8.773, 15.515], [6.913, 5.686, 18.716], [3.194, 4.891, 24.222], [6.699, 1.113, 22.828], [10.044, 2.586, 14.857], [4.947, 6.038, 24.648], [8.448, 8.845, 24.589], [3.19, 1.973, 16.986], [3.194, 8.89, 22.63], [3.131, 8.618, 19.517], [7.296, 1.055, 16.697], [3.736, 6.153, 18.348], [6.143, 5.065, 16.472], [5.248, 3.866, 14.74], [9.721, 9.081, 18.712], [0.458, 8.88, 12.862], [1.034, 8.779, 14.458], [3.351, 2.277, 14.737], [4.594, 9.335, 17.838], [6.195, 8.326, 18.552], [7.023, 4.371, 13.787], [1.158, 9.176, 18.038], [1.234, 3.012, 13.991], [7.419, 10.068, 15.809], [1.971, 10.09, 14.726], [4.251, 0.347, 14.023], [3.846, 2.918, 18.702], [6.364, 0.652, 18.129], [2.112, 4.973, 20.388], [5.287, 8.929, 13.847], [6.515, 3.193, 19.047], [3.011, 0.442, 18.568], [7.776, 7.139, 16.45], [2.127, 5.843, 16.765], [3.476, 5.272, 14.376]]}, "structure_after_r2SCAN": {"cell_angstrom": [10.5, 10.5, 30.0], "elements": "O Si Si Si O O O Si O O O O O O O Si O O Si Si O O Si O O Si O O Si O Si O Si O Si O O O Si O O O O O Si Si O O O Si O O O O Si O O Si O O O O O Si O Si O Si Si Si O O O O O Hf O Hf O O Hf Hf Hf Hf Hf O O O Hf O O O O Hf O Hf O O O O O O O O O O O O O Hf O Hf Hf O Hf Hf O O O O Hf Hf O O O Hf O O Hf O Hf Hf Hf O O O Hf O O O O Hf O O V O O Ce O O V O Ce O O Ce Ce O O Ce O O O O O O O Ce O", "tags": "1110101001101010110001001000111010000111111011110110101010000101001110101111211111112121212222212212122212221221222111112111222111222211221221211111111111111111111111111", "positions_angstrom": [[1.821, 6.924, 14.526], [5.78, 9.602, 10.298], [2.659, 6.045, 13.424], [6.634, 8.382, 7.61], [5.684, 1.747, 13.093], [3.826, 2.789, 8.925], [6.629, 0.16, 11.179], [9.465, 2.589, 8.377], [0.504, 2.255, 7.914], [8.362, 6.524, 13.657], [1.409, 6.949, 10.47], [0.215, 10.23, 7.871], [5.457, 8.267, 11.184], [9.564, 5.928, 6.19], [4.348, 10.373, 9.986], [0.152, 10.073, 6.236], [0.368, 2.378, 12.088], [6.46, 2.737, 10.677], [8.408, 1.641, 5.941], [4.251, 2.934, 7.385], [5.741, 6.997, 7.611], [0.897, 4.341, 15.593], [5.97, 5.375, 7.532], [7.142, 5.053, 6.469], [7.278, 5.202, 11.394], [5.689, 0.572, 6.203], [8.088, 7.968, 7.066], [10.138, 7.206, 8.5], [9.592, 1.656, 11.432], [1.557, 5.198, 12.538], [6.254, 4.328, 10.498], [8.391, 1.663, 7.575], [3.514, 3.466, 10.339], [6.766, 9.087, 9.052], [2.854, 0.858, 6.248], [1.548, 0.157, 5.576], [4.211, 0.313, 5.533], [1.657, 0.693, 10.047], [10.296, 6.985, 10.066], [5.822, 6.371, 13.114], [4.651, 4.506, 10.876], [8.427, 9.154, 13.211], [2.128, 4.286, 10.187], [4.683, 4.481, 7.086], [7.498, 5.428, 17.174], [4.996, 7.657, 12.61], [3.053, 10.352, 12.263], [9.358, 2.252, 9.938], [3.076, 2.492, 6.323], [6.731, 1.642, 11.856], [10.14, 5.394, 10.559], [6.43, 4.784, 8.968], [9.391, 8.006, 10.912], [9.149, 4.119, 7.981], [7.25, 5.595, 12.984], [2.651, 0.53, 7.858], [3.468, 7.082, 12.504], [9.586, 7.378, 6.967], [9.504, 0.503, 5.542], [8.792, 3.213, 5.542], [6.974, 1.133, 5.352], [3.39, 2.169, 11.299], [6.045, 9.573, 6.697], [3.109, 0.589, 10.836], [5.433, 1.809, 7.239], [8.686, 4.574, 6.487], [9.772, 0.047, 11.321], [9.526, 9.149, 12.062], [1.234, 5.377, 10.94], [1.196, 0.878, 8.492], [8.257, 1.89, 12.318], [10.424, 8.464, 6.07], [5.187, 9.768, 20.299], [0.728, 4.064, 18.213], [2.006, 1.515, 20.928], [0.328, 5.295, 19.781], [10.209, 0.662, 22.847], [3.301, 3.001, 20.556], [5.059, 7.05, 21.074], [8.019, 2.075, 20.963], [5.111, 4.198, 18.259], [6.539, 0.963, 20.08], [9.665, 9.038, 20.668], [6.596, 8.222, 20.457], [6.709, 4.441, 24.235], [1.353, 6.816, 20.975], [4.96, 8.393, 24.6], [2.711, 7.916, 16.88], [4.96, 7.025, 23.129], [8.728, 4.418, 16.976], [3.204, 3.191, 22.649], [6.708, 5.909, 22.841], [10.212, 3.19, 22.652], [10.208, 4.44, 24.238], [3.206, 0.662, 22.844], [8.273, 8.1, 14.964], [4.956, 3.144, 24.6], [1.461, 8.39, 24.601], [4.861, 4.466, 20.381], [10.208, 5.91, 22.845], [4.873, 1.683, 21.068], [1.46, 3.143, 24.612], [1.458, 0.332, 24.662], [8.458, 0.336, 24.661], [1.1, 9.601, 20.383], [8.455, 5.588, 24.659], [6.716, 3.188, 22.652], [4.96, 0.334, 24.654], [1.277, 1.692, 16.828], [4.959, 1.775, 23.128], [6.716, 8.438, 22.646], [10.148, 3.033, 16.767], [1.458, 7.024, 23.126], [1.457, 5.586, 24.659], [8.459, 7.027, 23.127], [3.318, 6.347, 20.318], [0.877, 6.598, 18.292], [3.816, 3.695, 16.611], [7.887, 9.935, 20.48], [8.462, 7.401, 20.975], [10.208, 9.687, 24.232], [3.01, -0.322, 20.593], [8.728, 1.455, 17.122], [9.054, 4.654, 20.34], [3.21, 5.91, 22.845], [6.711, 9.69, 24.231], [10.211, 8.439, 22.645], [6.232, 1.873, 15.895], [7.258, 3.951, 20.55], [4.22, 0.006, 16.261], [1.458, 1.777, 23.136], [8.46, 1.779, 23.134], [3.208, 9.686, 24.231], [8.464, 3.144, 24.61], [10.203, 8.489, 15.518], [6.921, 5.32, 18.739], [3.207, 4.439, 24.236], [6.712, 0.661, 22.841], [10.072, 2.342, 14.816], [4.96, 5.587, 24.662], [8.462, 8.393, 24.602], [3.172, 1.647, 16.993], [3.208, 8.438, 22.644], [3.154, 8.239, 19.534], [7.254, 0.758, 16.684], [3.746, 5.762, 18.397], [6.118, 4.794, 16.488], [5.262, 3.599, 14.735], [9.75, 8.719, 18.745], [0.459, 8.76, 12.851], [1.053, 8.542, 14.434], [3.315, 1.999, 14.765], [4.61, 8.962, 17.826], [6.206, 7.944, 18.546], [7.014, 4.214, 13.795], [1.196, 8.809, 18.103], [1.254, 2.852, 13.951], [7.376, 9.785, 15.782], [2.01, 9.8, 14.801], [4.272, 0.155, 14.042], [3.841, 2.562, 18.699], [6.392, 0.284, 18.124], [2.109, 4.569, 20.395], [5.16, 8.723, 13.812], [6.513, 2.799, 19.076], [3.005, 0.07, 18.575], [7.778, 6.855, 16.458], [2.163, 5.529, 16.802], [3.439, 4.935, 14.261]]}, "run_times": ["melt and quench of 2 cells with the learned potential PET-MAD, 64 runs (169 atoms): 2,076 to 7,426 s each on 4 vCPUs (AMD EPYC, Intel Xeon).", "r²SCAN relaxation, 126 runs (169 atoms): 527 to 4,284 s each on 16 vCPUs (AMD EPYC, Intel Xeon).", "HSE06 single point, 4 runs (169 atoms): 1,064 to 1,341 s each on 16 vCPUs (AMD EPYC, Intel Xeon).", "r²SCAN relaxation, with no result as it passed its time limit: 21,604 s on 16 vCPUs (Intel Xeon)."]}